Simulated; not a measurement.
{"series": "The resistance of the (11-24)[1-100] symmetric tilt boundary in hcp conductors", "what_changes": "the conductor, and with it any crystal structure and the boundary's lowest form, such as which element lies on its plane", "about": "These values are gathered from the members' own records, and the series may have further members that aren't given here. A pair of members is compared in the methods that have both. The methods disagree on it if two put it in opposite orders, each by more than any stated margin, and it's otherwise too close to tell if one is within that margin. Signs are counted likewise. A percentage is null where the mean size is within the margin. Agreement between methods doesn't show that they're right.", "quantities": [{"quantity": "the specific resistance at 300 K, in fΩ m²", "methods_and_checks": [{"for": ["Co (hcp)"], "about": "The resistance leaves out the perfect crystals' ballistic one. In a magnet each spin's resistance is found alone, and the two are combined in parallel. This method missed its lab check. As a share of what measured polycrystals show for each boundary crossed, which is itself uncertain by up to twofold, the median resistance of clean coincidence boundaries was about 90% in Al, 20% in Cu and 20% in Ni. Against less certain measurements it was about 50% in Au and 80% in Mo. Aluminium's coherent twin resisted 9 times as much as in its one measurement, in each of two programs. Earlier studies by this method missed too, as real boundaries in bulk metals resisted more than the calculated ones."}, {"for": ["Hf (hcp)", "Os (hcp)", "Re (hcp)"], "about": "Landauer transmission from plane-wave DFT, in r²SCAN, PBEsol, LAK (the meta-GGA of Lebeda, Aschebrock and Kümmel) and PBEsol+SOC (with spin–orbit coupling), across one flat, ordered boundary that r²SCAN relaxed from potentials' proposals. The resistance leaves out the perfect crystals' ballistic one. This method missed its lab check. As a share of what measured polycrystals show for each boundary crossed, which is itself uncertain by up to twofold, the median resistance of clean coincidence boundaries was about 90% in Al, 20% in Cu and 20% in Ni. Against less certain measurements it was about 50% in Au and 80% in Mo. Aluminium's coherent twin resisted 9 times as much as in its one measurement, in each of two programs. Earlier studies by this method missed too, as real boundaries in bulk metals resisted more than the calculated ones."}, {"for": ["Ru (hcp)", "Ti (hcp)", "Zr (hcp)"], "about": "Landauer transmission from plane-wave DFT, in r²SCAN, PBEsol and LAK (the meta-GGA of Lebeda, Aschebrock and Kümmel), across one flat, ordered boundary that r²SCAN relaxed from potentials' proposals. The resistance leaves out the perfect crystals' ballistic one. This method missed its lab check. As a share of what measured polycrystals show for each boundary crossed, which is itself uncertain by up to twofold, the median resistance of clean coincidence boundaries was about 90% in Al, 20% in Cu and 20% in Ni. Against less certain measurements it was about 50% in Au and 80% in Mo. Aluminium's coherent twin resisted 9 times as much as in its one measurement, in each of two programs. Earlier studies by this method missed too, as real boundaries in bulk metals resisted more than the calculated ones."}], "members": [{"member": "Co (hcp)"}, {"member": "Hf (hcp)", "note": "Its disturbed atoms lie in separate layers, or spread over more than 9 Å, so it may include a fault beside the named boundary, and its values are those of the whole. A lower candidate was set aside, since its grains had distorted to their middles or its relaxation hadn't ended. The bicrystal in which it was searched was distorted even in its grains' middles, so thicker grains may have another form. Most of that bicrystal's atoms fit neither grain, so this is a wide layer, whose form may depend on the cell.", "r²SCAN": 3.49, "PBEsol": 3.25, "LAK": 3.73, "PBEsol+SOC": 3.36}, {"member": "Os (hcp)", "note": "In the transmission's longer slab r²SCAN leaves a force of 0.24 eV/Å on a relaxed atom.", "r²SCAN": 1.19, "PBEsol": 1.15, "LAK": 1.3, "PBEsol+SOC": 1.2}, {"member": "Re (hcp)", "note": "In the transmission's longer slab r²SCAN leaves a force of 0.11 eV/Å on a relaxed atom.", "r²SCAN": 1.12, "PBEsol": 1.08, "LAK": 1.19, "PBEsol+SOC": 1.37}, {"member": "Ru (hcp)", "note": "In the transmission's longer slab r²SCAN leaves a force of 0.16 eV/Å on a relaxed atom.", "r²SCAN": 0.741, "PBEsol": 0.74, "LAK": 0.747}, {"member": "Ti (hcp)", "note": "An atom moved by 0.5 Å in the last relaxation, so this form differs from the bicrystal's.", "r²SCAN": 7.55, "PBEsol": 6.88, "LAK": 7.79}, {"member": "Zr (hcp)", "note": "A lower candidate was set aside, since its grains had distorted to their middles or its relaxation hadn't ended. The bicrystal in which it was searched was distorted even in its grains' middles, so thicker grains may have another form. An atom moved by 0.2 Å in the last relaxation, so this form differs from the bicrystal's.", "r²SCAN": 5.27, "PBEsol": 4.69, "LAK": 5.97}]}]}